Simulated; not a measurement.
{"formula": "Hf2TiRh", "space_group": "P4/mmm", "property": "magnetic ground state among collinear orders", "method": {"name": "r²SCAN", "program": "dft", "known_error": "On metals with no moment on V to Ni or in an f shell in our tests, it told rightly whether a magnet has a net moment or is an antiferromagnet in 4 of 7, gave moments to 7 of 18 that have no magnetic order, and made weak magnets' moments several times too large. Its competing phases and elements may have used any of our builds. Put on one zero, their energies agreed within 0.13 meV per atom in nine of ten, but about one magnetic run in fifty ended in another state."}, "notes": ["The moments are spins alone, and a site's is that within a sphere whose radius is about 0.4 of its atom's shortest bond.", "The values with spin–orbit coupling rest on a further run, with no atom moved and the spins started along c. All the others leave it out.", "r²SCAN can give a metal moments that are too large, or that the real one lacks, and can choose the wrong order."], "caution": "Some of these results are doubtful; see the notes after them.", "structure": {"cell": {"a": 3.312, "c": 6.723}, "sites": [["Hf", "2g", 0, 0, 0.262], ["Ti", "1c", 0.5, 0.5, 0], ["Rh", "1d", 0.5, 0.5, 0.5]], "relaxed_in": "r²SCAN", "starting_structure": "a calculated one from the Alexandria database"}, "values": {"magnetic_order": "antiferromagnetic", "kind_of_order_is_decided_in_this_method": true, "net_moment_μB_per_formula_unit": 0.0, "site_moments_μB": {"Ti": [1.29, -1.29]}, "with_spin_orbit": {"sizes_of_spin_moments_μB": {"Ti": 1.29}}, "without_it_on_the_same_k_points": {"sizes_of_spin_moments_μB": {"Ti": 1.3}}, "list_of_orders": [{"order": "the ground state's order (spins opposed in all of the Ti–Ti pairs at 3.31 Å and all at 6.72 Å)", "energy_meV_per_magnetic_atom": -154}, {"order": "spins opposed in all of the Ti–Ti pairs at 3.31 Å and none at 6.72 Å", "energy_meV_per_magnetic_atom": -130}, {"order": "spins opposed in half of the Ti–Ti pairs at 3.31 Å and none at 6.72 Å (0.7 μB on Ti)", "energy_meV_per_magnetic_atom": -28}, {"order": "parallel spins (0.2 μB on Ti)", "energy_meV_per_magnetic_atom": 0}]}, "ground_state": {"method": "r²SCAN", "program": "dft", "energy_above_hull_meV_per_atom": 17}, "notes_on_the_results": {"notes": ["By their coarse meshes of k-points, the list's energies can be several meV off.", "Spins are opposed in all of the Ti–Ti pairs at 3.31 Å and in none at 4.68 Å. The spins form alternating (111) layers, 2.2 Å apart.", "This is the lowest state found from 21 collinear starts. The list's distances and energies, per Ti, are from rougher runs with fewer k-points, on one structure close to the final one. With the two compared states relaxed and with the full k-points, this state lies 126 meV per Ti below the state without moments."]}}